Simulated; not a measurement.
{"material": "Pm-3n Mo₃Si(110) on Cmcm LaRh(010)", "family": "joints between two conductors", "design": {"substrate": "LaRh", "film": "Mo3Si", "fit": 1}, "method": "One abrupt interface between two stoichiometric slabs in vacuum, at 0 K, with the film strained to the substrate. Indices are on the axes of each space group's standard setting. Each crystal was relaxed beforehand in r²SCAN+rVV10 in VASP. The learned potential PET-MAD ranked its faces and endings, and with D3 chose the arrangement, and but for magnetic metals and some other magnets set the film's thinning and inner displacements and each slab's far face, which DFT holds as they are. r²SCAN+rVV10 in our DFT code (PAW, 480 eV, dipole correction) relaxed up to 6 Å on each side of the interface, and the same atoms of each slab alone, for up to three pairs of endings. The values are those of the pair with the highest work of separation less the cost of its two cuts, which is the potential's less what the bare slabs gain in DFT.", "check_against_measurements": {"summary": "The works were compared with published values for 30 pairs. The 6 pairs of solid elements, whose values rest on estimated surface energies, were 0.27 J/m² off (root mean square), but the 24 of a metal on a carbide, nitride or boride, mostly measured as liquid drops and then raised by 28% (the median by which the solid metals' calculated surface energies exceed their liquids' measured surface tensions), were 1.3 J/m² too high on average, and their differences hardly beat predicting none (1.15 against 1.26 J/m²). The work functions of 41 faces, nearly all of elements, were 0.31 eV off, and 0.11 eV too low on average. Works between other compounds, and the distance, are unchecked. About a fifth of the library was added after this comparison: most of its magnets, ordered alloys and semimetals, every crystal of over 24 atoms, and those with Pr, Nd or a noble gas.", "properties": {"work of separation": {"bar": "missed, with an error in a change of 1.18 J/m², against a bar of 0.45 and 1.44 for predicting no change", "least_change_taken_as_resolved": "1.45 J/m²"}, "contact potential": {"bar": "missed, with an error in a change of 0.41 eV, against a bar of 0.30 and 0.82 for predicting no change", "least_change_taken_as_resolved": "0.45 eV"}}}, "warnings": ["Nothing tests whether the two crystals would react, or whether this interface could be grown. Other faces, endings or oxygen contents can give very different values."], "substrate": {"formula": "LaRh", "space_group": "Cmcm", "lattice_lengths_A": [3.966, 11.513, 4.098], "face": "(010)", "cells_in_the_ending": 1, "outer_planes_before_relaxing": "La, Rh at 0.6 Å, Rh at 2.6 Å", "bare_work_function_eV": 2.85}, "film": {"formula": "Mo3Si", "space_group": "Pm-3n", "lattice_lengths_A": [4.884, 4.884, 4.884], "face": "(110)", "cells_in_the_ending": 1, "outer_planes_before_relaxing": "Mo₂, Mo₂ at 0.9 Å, Mo₂ at 1.7 Å, Si₂ at 2.6 Å", "note": "The lattice lengths are the unstrained crystal's, and the bare levels the strained film's.", "bare_work_function_eV": 3.96}, "fit": "3 cells of Mo₃Si(110) on 6 of LaRh(010), with [1-11] along [001], in 97.5 Å² and 144 atoms; the film is strained by −0.6% and −3.1% in the plane and +1.4% along its normal", "values": {"work_of_separation_J_per_m2": 2.92, "shortest_distance_across_A": 2.61, "contact_potential_eV": 1.11}, "standard_errors": {}, "definitions": {"work_of_separation_J_per_m2": "The energy to part the interface into two relaxed slabs, with the film still strained.", "shortest_distance_across_A": "The shortest distance between an atom of the substrate and one of the film.", "contact_potential_eV": "The film's work function less the substrate's, on the bare faces that join."}, "search": ["the learned potential PET-MAD, with D3's dispersion, relaxed 30 placings of 3 pairs of endings, and has a work of separation of 3.25 J/m² for this one", "LaRh ends, before relaxing and in one cell of its face, in La, Rh at 0.6 Å, Rh at 2.6 Å", "Mo₃Si ends, before relaxing and in one cell of its face, in Mo₂, Mo₂ at 0.9 Å, Mo₂ at 1.7 Å, Si₂ at 2.6 Å"], "other_endings": ["in the same DFT with Mo₃Si ending in Si₂, Mo₂ at 0.9 Å, Mo₂ at 1.7 Å, Mo₂ at 2.6 Å, which ranks 0.46 J/m² behind: contact potential +1.76 eV and work of separation 2.47 J/m² (its joined cell's furthest atom, of Rh, moved 1.59 Å; less sure, for a rearranged joined cell)", "in the same DFT with Mo₃Si ending in Si, Mo₂ at 0.9 Å, Mo₂ at 1.7 Å, Mo₂ at 2.6 Å, which ranks 0.54 J/m² behind: contact potential +1.77 eV and work of separation 2.35 J/m² (its joined cell's furthest atom, of Rh, moved 1.98 Å; less sure, for a rearranged joined cell)"], "bonding": "shortest distance across 2.61 Å (Mo–Rh, the film's atom first); contacts within 1.17 times their covalent radii and 0.7 Å of both atoms' shortest: Mo–Rh 8.2 per nm² at 2.61–3.30 Å, Mo–La 20.5 per nm² at 2.92–3.68 Å", "structure": {"cell_A": [[0.0, 8.196, 0.0], [-11.898, 0.0, 0.0], [0.0, 0.0, 38.4]], "symbols": "La Rh Rh La La Rh Rh La La Rh Rh La La Rh Rh La La Rh Rh La La Rh Rh La La Rh Rh La La Rh Rh La La Rh Rh La La Rh Rh La La Rh Rh La La Rh Rh La Si Si Mo Mo Mo Mo Mo Mo Si Si Mo Mo Mo Mo Mo Mo Si Si Mo Mo Mo Mo Mo Mo Si Si Mo Mo Mo Mo Mo Mo Si Si Mo Mo Mo Mo Mo Mo Si Si Mo Mo Mo Mo Mo Mo Si Si Mo Mo Mo Mo Mo Mo Si Si Mo Mo Mo Mo Mo Mo Si Si Mo Mo Mo Mo Mo Mo Si Si Mo Mo Mo Mo Mo Mo Si Si Mo Mo Mo Mo Mo Mo Si Si Mo Mo Mo Mo Mo Mo", "substrate_atoms": 48, "positions_from_the_learned_potential_A": [[-5.95, 1.03, 7.5], [-3.98, 3.07, 8.07], [-7.93, 1.02, 10.08], [-5.95, 3.08, 10.6], [-7.92, 1.02, 13.04], [-5.93, 3.13, 13.63], [-6.16, 1.06, 15.58], [-4.03, 3.18, 16.13], [-5.95, 5.13, 7.5], [-3.98, 7.17, 8.07], [-7.93, 5.12, 10.08], [-5.95, 7.17, 10.6], [-7.93, 5.12, 13.04], [-5.97, 7.17, 13.59], [-5.87, 5.32, 15.7], [-4.01, 7.49, 16.0], [-1.99, 1.03, 7.5], [-0.01, 3.07, 8.07], [-3.97, 1.02, 10.08], [-1.99, 3.08, 10.6], [-3.95, 1.07, 13.04], [-1.97, 2.95, 13.74], [-1.95, 0.98, 16.16], [-11.84, 2.72, 16.1], [-1.99, 5.13, 7.5], [-0.01, 7.17, 8.07], [-3.97, 5.12, 10.08], [-1.99, 7.17, 10.6], [-3.92, 5.15, 13.1], [-1.98, 7.26, 13.7], [-1.98, 5.12, 15.75], [-11.82, 7.03, 16.14], [-9.92, 1.03, 7.5], [-7.94, 3.07, 8.07], [-0.0, 1.02, 10.08], [-9.92, 3.08, 10.6], [-0.01, 0.99, 13.06], [-9.88, 3.04, 13.56], [-9.7, 1.02, 15.55], [-7.84, 3.25, 16.21], [-9.92, 5.13, 7.5], [-7.94, 7.17, 8.07], [-0.0, 5.12, 10.08], [-9.92, 7.17, 10.6], [-0.06, 5.08, 13.1], [-9.93, 7.12, 13.62], [-10.02, 4.92, 15.6], [-8.04, 7.04, 16.18], [-7.97, 7.26, 30.9], [-7.9, 3.24, 30.9], [-6.38, 5.34, 30.31], [-5.52, 2.43, 30.31], [-7.94, 1.15, 29.32], [-9.92, 2.52, 29.32], [-7.4, 3.95, 28.49], [-4.52, 3.82, 28.49], [-5.96, 1.84, 27.63], [-9.92, 0.48, 27.63], [-8.44, 2.52, 26.76], [-7.44, 7.98, 26.76], [-5.96, 3.89, 25.89], [-7.94, 5.25, 25.88], [-9.43, 1.16, 25.01], [-6.46, 1.15, 25.01], [-7.94, 7.3, 24.13], [-7.94, 3.2, 24.13], [-6.46, 5.24, 23.28], [-5.45, 2.52, 23.27], [-7.94, 1.15, 22.4], [-9.93, 2.52, 22.39], [-7.46, 3.85, 21.54], [-4.47, 3.9, 21.55], [-5.99, 1.8, 20.7], [-9.9, 0.51, 20.7], [-8.46, 2.48, 19.7], [-7.42, 8.01, 19.7], [-5.97, 3.83, 19.08], [-7.94, 5.24, 19.11], [-9.6, 1.02, 18.07], [-6.22, 1.2, 18.08], [-0.04, 1.8, 30.9], [-11.86, 5.97, 30.9], [-10.35, 8.07, 30.31], [-9.49, 5.16, 30.31], [-0.01, 3.89, 29.32], [-1.99, 5.25, 29.32], [-11.37, 6.68, 28.49], [-8.48, 6.56, 28.49], [-9.93, 4.57, 27.63], [-1.99, 3.21, 27.63], [-0.51, 5.25, 26.76], [-11.41, 2.52, 26.76], [-9.92, 6.62, 25.89], [-0.01, 7.99, 25.88], [-1.49, 3.89, 25.01], [-10.42, 3.89, 25.01], [-0.01, 1.84, 24.13], [-0.01, 5.94, 24.13], [-10.43, 7.98, 23.27], [-9.42, 5.26, 23.28], [-0.01, 3.89, 22.4], [-1.99, 5.25, 22.38], [-11.42, 6.61, 21.55], [-8.42, 6.64, 21.55], [-9.93, 4.56, 20.72], [-1.96, 3.2, 20.67], [-0.52, 5.25, 19.72], [-11.38, 2.6, 19.69], [-9.91, 6.66, 19.1], [-11.89, 8.06, 19.09], [-1.73, 3.88, 18.1], [-10.27, 4.27, 18.09], [-4.01, 4.53, 30.9], [-3.93, 0.51, 30.9], [-2.42, 2.61, 30.31], [-1.56, 7.9, 30.31], [-3.97, 6.62, 29.32], [-5.95, 7.99, 29.32], [-3.43, 1.22, 28.49], [-0.55, 1.09, 28.49], [-2.0, 7.3, 27.63], [-5.95, 5.94, 27.63], [-4.47, 7.99, 26.76], [-3.48, 5.25, 26.76], [-1.99, 1.16, 25.89], [-3.98, 2.52, 25.88], [-5.46, 6.62, 25.01], [-2.49, 6.62, 25.01], [-3.98, 4.57, 24.13], [-3.98, 0.47, 24.13], [-2.5, 2.51, 23.26], [-1.49, 8.0, 23.26], [-3.97, 6.62, 22.4], [-5.96, 7.98, 22.39], [-3.49, 1.12, 21.51], [-0.49, 1.19, 21.5], [-2.0, 7.32, 20.67], [-5.95, 5.94, 20.72], [-4.49, 7.9, 19.7], [-3.46, 5.27, 19.73], [-2.01, 1.16, 18.9], [-3.99, 2.48, 19.13], [-5.62, 6.24, 18.11], [-2.24, 6.64, 18.12]], "relaxed_positions_A": [[-5.95, 1.03, 7.5], [-3.98, 3.07, 8.07], [-7.93, 1.02, 10.08], [-5.95, 3.08, 10.6], [-7.93, 1.04, 13.13], [-5.93, 3.17, 13.72], [-6.11, 1.12, 15.66], [-4.05, 3.18, 16.24], [-5.95, 5.13, 7.5], [-3.98, 7.17, 8.07], [-7.93, 5.12, 10.08], [-5.95, 7.17, 10.6], [-7.93, 5.14, 13.11], [-5.98, 7.24, 13.7], [-5.86, 5.38, 15.78], [-4.0, 7.49, 16.16], [-1.99, 1.03, 7.5], [-0.01, 3.07, 8.07], [-3.97, 1.02, 10.08], [-1.99, 3.08, 10.6], [-3.95, 1.08, 13.11], [-1.99, 3.0, 13.83], [-1.96, 0.96, 16.18], [-11.88, 2.76, 16.22], [-1.99, 5.13, 7.5], [-0.01, 7.17, 8.07], [-3.97, 5.12, 10.08], [-1.99, 7.17, 10.6], [-3.95, 5.18, 13.17], [-1.97, 7.22, 13.81], [-1.99, 5.12, 15.91], [-11.78, 7.07, 16.25], [-9.92, 1.03, 7.5], [-7.94, 3.07, 8.07], [-0.0, 1.02, 10.08], [-9.92, 3.08, 10.6], [-0.02, 0.98, 13.12], [-9.89, 3.03, 13.68], [-9.74, 1.01, 15.66], [-7.82, 3.24, 16.39], [-9.92, 5.13, 7.5], [-7.94, 7.17, 8.07], [-0.0, 5.12, 10.08], [-9.92, 7.17, 10.6], [-0.03, 5.07, 13.17], [-9.94, 7.11, 13.72], [-10.03, 4.9, 15.72], [-8.06, 7.08, 16.38], [-7.97, 7.25, 31.13], [-7.9, 3.23, 31.13], [-6.38, 5.33, 30.54], [-5.52, 2.42, 30.54], [-7.94, 1.14, 29.55], [-9.92, 2.51, 29.56], [-7.4, 3.94, 28.72], [-4.52, 3.81, 28.72], [-5.96, 1.82, 27.86], [-9.92, 0.46, 27.86], [-8.44, 2.51, 26.99], [-7.44, 7.97, 26.99], [-5.96, 3.88, 26.12], [-7.94, 5.24, 26.11], [-9.43, 1.14, 25.24], [-6.46, 1.14, 25.24], [-7.94, 7.29, 24.36], [-7.94, 3.19, 24.36], [-6.46, 5.22, 23.5], [-5.44, 2.51, 23.5], [-7.94, 1.14, 22.64], [-9.93, 2.51, 22.62], [-7.46, 3.83, 21.76], [-4.45, 3.89, 21.75], [-5.98, 1.78, 20.91], [-9.9, 0.51, 20.91], [-8.46, 2.47, 19.87], [-7.42, 7.99, 19.87], [-5.96, 3.83, 19.31], [-7.94, 5.23, 19.35], [-9.66, 1.03, 18.27], [-6.19, 1.2, 18.27], [-0.04, 1.78, 31.13], [-11.86, 5.96, 31.13], [-10.35, 8.06, 30.54], [-9.49, 5.15, 30.54], [-0.01, 3.87, 29.55], [-1.99, 5.24, 29.56], [-11.37, 6.67, 28.72], [-8.48, 6.54, 28.72], [-9.93, 4.56, 27.86], [-1.99, 3.2, 27.86], [-0.5, 5.24, 26.99], [-11.41, 2.51, 26.99], [-9.92, 6.61, 26.12], [-0.01, 7.97, 26.11], [-1.49, 3.88, 25.24], [-10.42, 3.87, 25.24], [-0.01, 1.83, 24.36], [-0.01, 5.92, 24.36], [-10.44, 7.97, 23.5], [-9.42, 5.26, 23.5], [-0.01, 3.88, 22.63], [-1.99, 5.24, 22.61], [-11.43, 6.59, 21.75], [-8.42, 6.65, 21.76], [-9.94, 4.52, 20.93], [-1.97, 3.2, 20.88], [-0.52, 5.23, 19.89], [-11.39, 2.57, 19.85], [-9.92, 6.64, 19.33], [-11.89, 8.02, 19.31], [-1.79, 3.88, 18.28], [-10.21, 4.28, 18.27], [-4.01, 4.52, 31.13], [-3.93, 0.5, 31.13], [-2.42, 2.6, 30.54], [-1.56, 7.88, 30.54], [-3.97, 6.61, 29.55], [-5.95, 7.97, 29.56], [-3.43, 1.21, 28.72], [-0.55, 1.08, 28.72], [-1.99, 7.29, 27.86], [-5.95, 5.93, 27.86], [-4.47, 7.97, 26.99], [-3.48, 5.24, 26.99], [-1.99, 1.14, 26.12], [-3.98, 2.51, 26.11], [-5.46, 6.61, 25.24], [-2.49, 6.61, 25.24], [-3.98, 4.56, 24.36], [-3.97, 0.46, 24.36], [-2.5, 2.49, 23.48], [-1.49, 7.99, 23.48], [-3.97, 6.6, 22.63], [-5.95, 7.97, 22.62], [-3.5, 1.09, 21.72], [-0.49, 1.19, 21.71], [-2.01, 7.29, 20.87], [-5.94, 5.95, 20.93], [-4.49, 7.91, 19.85], [-3.47, 5.26, 19.89], [-1.99, 1.15, 19.12], [-3.98, 2.48, 19.32], [-5.67, 6.19, 18.28], [-2.18, 6.63, 18.28]], "largest_force_eV_per_A": 0.073}, "run_times": ["structure search with the learned potential PET-MAD and D3 (144 atoms): 372 s on 16 vCPUs (AMD EPYC).", "r²SCAN+rVV10 relaxation of a slab in our DFT code, 7 runs (48 to 144 atoms): 60 to 498 s each on 16 vCPUs (AMD EPYC, Intel Xeon).", "r²SCAN+rVV10 single point of a slab in our DFT code, 3 runs (144 atoms): 195 to 443 s each on 60 vCPUs (AMD EPYC, Intel Xeon).", "r²SCAN+rVV10 single point of a slab in our DFT code, 4 runs (48 to 96 atoms): 68 to 181 s each on 16 vCPUs (AMD EPYC, Intel Xeon)."]}